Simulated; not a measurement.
{"formula": "Ac4NiRhBr2", "space_group": "P2/m", "property": "relaxed structure and formation energy", "method": {"name": "r²SCAN+rVV10", "program": "dft", "known_error": "On compounds with a large volume per atom in our tests, it missed measured formation enthalpies by 0.06 eV per atom and volumes by 1.7% on average."}, "notes": ["A learned potential took the relaxation's first steps, and DFT finished it. No distortion of lower symmetry was looked for, except any that an order of spins or orbitals brings, so the crystal may be unstable against one.", "The values with spin–orbit coupling rest on a further run, with no atom moved. All the others leave it out.", "The hull is built from a list of measured and predicted phases of these elements, in the same method. Most of those were relaxed by a learned potential and then loosely by DFT, which in a few left the potential's cell as it was.", "In our tests the cohesive energies of 22 transition metals missed by 0.4 eV per atom on average, and a compound carries its elements' errors in proportion.", "The states at the Fermi level are averaged over about 0.1 eV.", "A label such as Ac1 counts that element's sites, in the structure's order.", "Our list of phases has no other structure of this formula, so none was compared.", "Actinium has no stable isotope, so this crystal is radioactive."], "structure": {"cell": {"a": 7.436, "b": 4.291, "c": 8.53, "beta": 106.97}, "sites": [["Ac", "2m", 0.266, 0, 0.8045], ["Ac", "2n", 0.2301, 0.5, 0.1943], ["Ni", "1a", 0, 0, 0], ["Rh", "1e", 0.5, 0.5, 0], ["Br", "1f", 0, 0.5, 0.5], ["Br", "1g", 0.5, 0, 0.5]], "relaxed_in": "r²SCAN+rVV10", "before_relaxation": {"source": "a calculated one from the Alexandria database", "space_group": "P2/m", "cell": {"a": 7.526, "b": 4.321, "c": 8.662, "beta": 106.98}, "sites": [["Ac", "2m", 0.2678, 0, 0.8061], ["Ac", "2n", 0.2286, 0.5, 0.1914], ["Ni", "1a", 0, 0, 0], ["Rh", "1e", 0.5, 0.5, 0], ["Br", "1f", 0, 0.5, 0.5], ["Br", "1g", 0.5, 0, 0.5]]}}, "values": {"formation_energy_eV_per_atom": -1.118, "energy_above_hull_meV_per_atom": 0, "cohesive_energy_eV_per_atom": 4.75, "band_gap_eV": 0.0, "states_at_fermi_level_per_eV_per_atom": 0.49, "unenhanced_sommerfeld_coefficient_mJ_per_K2_per_mol_of_atoms": 1.16, "density_g_per_cm3": 7.84, "volume_Å3_per_atom": 32.54, "magnetic_order": "none", "formation_energy_with_spin_orbit_eV_per_atom": -1.11, "band_gap_with_spin_orbit_eV": 0.0, "states_at_fermi_level_with_spin_orbit_per_eV_per_atom": 0.51, "dimensions_of_bonding": 3, "is_polar": false, "nearest_neighbours_Å": {"Ac–Ni": 2.94, "Ac–Rh": 2.95, "Ac–Br": 3.5}, "neighbours": {"Ac1": "1 Ni at 2.94 Å, 2 Rh at 2.95 Å and 3 Br (2 at 3.50 and 1 at 3.52 Å)", "Ac2": "2 Ni at 2.94 Å, 1 Rh at 2.95 Å and 3 Br (1 at 3.51 and 2 at 3.52 Å)", "Ni": "6 Ac at 2.94 Å [octahedron, angles 86 to 94°]", "Rh": "6 Ac at 2.95 Å [octahedron, angles 86 to 94°]", "Br1": "6 Ac (4 at 3.50 and 2 at 3.51 Å) [BrAc₆ octahedron, angles 75 to 105°]", "Br2": "6 Ac at 3.52 Å [BrAc₆ octahedron, angles 75 to 105°]"}, "lowest_mixture_of_other_formulas": [{"formula": "Ac2NiBr", "space_group": "R-3m", "share_of_atoms": 0.5, "formation_energy_eV_per_atom": -0.937, "structure_is_from": "OQMD"}, {"formula": "Ac2RhBr", "space_group": "R-3m", "share_of_atoms": 0.5, "formation_energy_eV_per_atom": -1.296, "structure_is_from": "Alexandria"}], "energy_above_that_mixture_meV_per_atom": -1}, "notes_on_the_results": {"notes": ["Through its 3 Br, each Ac shares edges with 3 Ac, and corners with 9 Ac (Ac–Br–Ac 75 to 180°). That count leaves out Ni and Rh.", "The formation energy is relative to fcc Ac, ferromagnetic fcc Ni, fcc Rh and solid Br₂.", "No lower state came from starting with parallel or opposed spins."]}, "run_times": {"relaxation_and_ground_state": ["The learned potential PET-OMat, first guess at the structure, which DFT may not use (8 atoms): 7 s on 4 vCPUs (Intel Xeon).", "r²SCAN+rVV10 single point, 4 runs (8 atoms): from 51 s (128 k-points, light settings) to 85 s (36 k-points, spin-polarised) on 4 vCPUs (Intel Xeon), summing to 4.0 min.", "r²SCAN+rVV10 single point, 9 runs: from 28 s (8 atoms, 140 k-points, spin-polarised, light settings) to 1.7 min (16 atoms, 64 k-points, spin-polarised, light settings) on 16 vCPUs (Intel Xeon), summing to 11 min.", "r²SCAN+rVV10 relaxation (8 atoms, 144 k-points, 7 steps): 1.9 min on 16 vCPUs (Intel Xeon).", "r²SCAN+rVV10 single point with band energies (8 atoms, 168 k-points, bands at 261 k-points): 48 s on 16 vCPUs (Intel Xeon).", "r²SCAN+rVV10 single point with density of states (8 atoms, 72 k-points, 576-point k-mesh for the density of states): 24 s on 16 vCPUs (Intel Xeon).", "r²SCAN+rVV10+SOC single point with density of states (8 atoms, 72 k-points, 576-point k-mesh for the density of states): 4.7 min on 16 vCPUs (Intel Xeon).", "Together these used 5.2 vCPU-hours."]}}